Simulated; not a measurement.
{"formula": "Ba2CdO2Br2", "space_group": "C2/m", "property": "refractive index and optical absorption", "method": {"name": "r²SCAN+rVV10 by independent particles, moved to HSE06's gap, without excitons, local fields, phonons or spin–orbit coupling", "program": "dft", "known_error": "In our tests on 54 crystals with direct gaps over 1.2 eV, it missed the refractive index measured below the gap by 3% on average, while Abbe numbers were about a quarter too high, and absorption near the edge was often only half the measured."}, "notes": ["The remaining notes are on the crystal's structure and ground state.", "The gap in r²SCAN+rVV10 is typically 20 to 30% too narrow, by our tests."], "values": {"refractive_index_at_long_wavelengths": 1.9, "electronic_permittivity": 3.62, "refractive_index_at_589_nm": 1.94, "refractive_index_at_589_nm_by_polarisation": {"at 49° from a": 1.93, "along b": 1.95, "at 17° from c": 1.95}, "birefringence_at_long_wavelengths": 0.02, "birefringence_at_589_nm": 0.022, "abbe_number": 33, "onset_of_direct_absorption_at_1_per_μm_eV": 4.97, "onset_above_band_gap_eV": 0.21, "onset_of_direct_absorption_at_10_per_μm_eV": 5.67, "direct_absorption_at_589_nm_per_μm": 0, "efficiency_of_an_ideal_solar_cell_0.5_μm_thick_by_direct_absorption_percent": 0.0}, "structure": {"cell": {"a": 12.393, "b": 4.224, "c": 8.017, "beta": 121.95}, "sites": [["Ba", "4i", 0.1946, 0, 0.7577], ["Cd", "2a", 0, 0, 0], ["O", "4i", 0.1827, 0, 0.0694], ["Br", "4i", 0.4336, 0, 0.6604]], "relaxed_in": "r²SCAN+rVV10", "starting_structure": "a calculated one, made by putting other elements into a structure from the Materials Project or the Crystallography Open Database and relaxing it with the learned potential PET-OMat"}, "ground_state": {"method": "r²SCAN+rVV10", "program": "dft", "energy_above_hull_meV_per_atom": 0, "magnetic_order": "none"}, "notes_on_the_results": {"notes": ["Every transition is moved up by 0.86 eV, which makes the least direct gap 4.92 eV, as in HSE06. The band gap in HSE06 is 4.76 eV, and without phonons nothing is absorbed between the two.", "The transition across r²SCAN+rVV10's least direct gap, at Γ, is allowed: its Kane energy 2|p|²/m is 1.86 eV, as a mean over polarisations. Another strong transition lies only 0.09 eV higher, and isn't counted.", "Some polarisation reaches 1 per μm at 4.93 eV, and at 5.40 eV all of them do, a spread of 0.48 eV. The first polarisation lies along c and the last nearly perpendicular to the bc plane, 84° apart.", "Up to 12 eV, the mean ε₂, smoothed by 0.1 eV, has peaks of 5.5 at 7.0 eV and 5.6 at 8.8 eV.", "The onsets share the error of HSE06's gap. In our tests on crystals other than halides to which it gave 4 to 6 eV, HSE06 missed 14 measured band gaps by 0.4 eV on average, nearly always too narrow, and 28 edges of absorption by as much, either way."]}, "run_times": {"this_property": ["HSE06 single point with band energies (7 atoms, 36 k-points, bands at 5 k-points): 7 s on 16 vCPUs (AMD EPYC).", "r²SCAN+rVV10 single point with independent-particle optics (7 atoms, 108 k-points, 76 bands, k·p interpolation between the k-points): 34 s on 4 vCPUs (AMD EPYC).", "r²SCAN+rVV10 single point with independent-particle optics (7 atoms, 108 k-points, 1 k-point for the optics, 27 empty bands): 21 s on 4 vCPUs (AMD EPYC).", "Together these used 5.5 vCPU-minutes."]}}